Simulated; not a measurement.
{"formula": "CuCdCr4Se8", "space_group": "F-43m", "property": "band gap", "method": {"name": "HSE06, without phonons or spin–orbit coupling", "program": "dft", "known_error": "In our tests HSE06 left no gap in two magnets that are measured to have one of about 1 eV or more."}, "notes": ["The calculation keeps the crystal's symmetry, so it could miss a gap that needs orbitals or charges to order, or atoms to pair.", "The remaining notes are on the crystal's structure and ground state.", "Without a U, r²SCAN can turn an insulating sulfide or selenide with moments into a metal, as r²SCAN did GaV₄S₈ in our tests, though most such metals had no gap in HSE06 either.", "r²SCAN can give a metal moments that are too large, or that the real one lacks, and can choose the wrong order."], "values": {"band_gap_eV": 0.0}, "structure": {"cell": {"a": 10.604}, "sites": [["Cu", "4a", 0, 0, 0], ["Cd", "4c", 0.25, 0.25, 0.25], ["Cr", "16e", 0.6271, 0.6271, 0.6271], ["Se", "16e", 0.3895, 0.3895, 0.3895], ["Se", "16e", 0.8673, 0.8673, 0.8673]], "relaxed_in": "r²SCAN", "starting_structure": "a calculated one, made by putting other elements into a structure from the Materials Project or the Crystallography Open Database and relaxing it with the learned potential PET-OMat"}, "ground_state": {"method": "r²SCAN", "program": "dft", "energy_above_hull_meV_per_atom": 18, "band_gap_eV": 0.0, "magnetic_order": "ferromagnetic"}, "notes_on_the_results": {"notes": ["It isn't counted as a half-metal in HSE06: the minority spin has a gap of 1.63 eV, but the Fermi level lies at or beyond its lower edge.", "The remaining notes are on the crystal's structure and ground state.", "The ground state's Fermi level lies about 0.4 eV below a gap of about 0.6 eV, with 1 hole between them for every 14 atoms."]}, "run_times": {"this_property": ["HSE06 single point with band energies (14 atoms, 4×4×4 k-mesh, bands at 3 k-points, spin-polarised): 5.5 min on 16 vCPUs (Intel Xeon).", "HSE06 single point with band energies (14 atoms, 4×4×4 k-mesh, bands at 3 k-points, spin-polarised): 2.1 min on 32 vCPUs (Intel Xeon).", "PBEsol+U single point, 6 runs (14 atoms, 2×2×2 k-mesh, spin-polarised): 6 to 24 s each on 4 vCPUs (Intel Xeon), summing to 1.8 min.", "PBEsol+U search for the lowest filling of the orbitals (14 atoms, 2×2×2 k-mesh, spin-polarised, light settings): 14 s on 4 vCPUs (Intel Xeon).", "Together these used 2.7 vCPU-hours."]}}